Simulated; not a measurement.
{"formula": "PtCu8Au2", "space_group": "Immm", "property": "plasma frequency and Fermi velocity", "method": {"name": "r²SCAN", "program": "The DFT code and BoltzTraP2 26.3.1", "known_error": "In our tests on 28 metals, its plasma frequencies missed the measured ones by 13% in the median and were mostly too high, most of all in the magnets Fe and FeSn, at 1.7 and 2.6 times the measured."}, "notes": ["BoltzTraP2 interpolated the bands from 1642 irreducible k-points. The sums over the Fermi surface are at 300 K, without spin–orbit coupling. The plasma frequency is Drude's, unscreened. All electrons are taken to have one mean free path λ, which isn't calculated. Correlations that make electrons heavier are left out."], "values": {"plasma_frequency_eV": 6.2, "rms_fermi_velocity_1e5_m_per_s": 8.02, "resistivity_times_mean_free_path_1e-16_ohm_m2": 10.9, "lowest_plasma_frequency_eV": 5.87, "highest_plasma_frequency_eV": 6.42, "resistivity_times_mean_free_path_along_best_axis_1e-16_ohm_m2": 9.94, "resistivity_times_mean_free_path_along_worst_axis_1e-16_ohm_m2": 12.3}, "structure": {"cell": {"a": 3.65, "b": 7.75, "c": 10.548}, "sites": [["Pt", "2a", 0, 0, 0], ["Cu", "4h", 0, 0.2678, 0.5], ["Cu", "4j", 0.5, 0, 0.1749], ["Cu", "8l", 0, 0.2447, 0.1686], ["Au", "4i", 0, 0, 0.3575]], "relaxed_in": "r²SCAN", "starting_structure": "a calculated one from the Alexandria database"}, "ground_state": {"method": "r²SCAN", "program": "dft", "energy_above_hull_meV_per_atom": 82, "magnetic_order": "none"}, "notes_on_the_results": {"notes": ["The plasma frequency is 6.42 eV along c, 6.30 along b and 5.87 along a, with a root mean square of 6.20. On their own k-mesh, these sums have 0.31 states per eV and atom at the Fermi level.", "The resistivity times λ is 9.94 × 10⁻¹⁶ Ω m² along b, 10.6 along c and 12.3 along a, with a harmonic mean of 10.9."]}, "run_times": {"this_property": ["r²SCAN single point with band energies, 9 runs (11 atoms, 288 k-points): from 6 s (bands at 98 k-points) to 43 s (bands at 547 k-points) on 16 vCPUs, summing to 3.4 min.", "BoltzTraP2, band interpolation and Boltzmann transport, 4 runs (11 atoms, 6 bands): from 9 s (244 irreducible k-points) to 18 s (1,642 irreducible k-points) on 4 vCPUs (AMD EPYC), summing to 49 s.", "Together these used 57 vCPU-minutes."]}}